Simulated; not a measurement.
{"formula": "Sr2CaAlO4F", "space_group": "Fmmm", "property": "lattice thermal conductivity", "of": {"temperature_K": 300}, "method": {"name": "the phonons' Boltzmann equation with three-phonon, four-phonon and isotope scattering, and wave-like tunnelling between branches, on forces from r²SCAN", "program": "The DFT code, phono3py 4.13 and FourPhonon 1.3, with our own scripts for the force constants", "known_error": "In our test of r²SCAN near 300 K on 7 crystals with such strongly damped phonons, it was typically a factor of 1.4 from the measured value, and mostly too low."}, "notes": ["Sr and Ca are ordered here on sites with like surroundings, over which a real sample may mix them at random. The conductivity is the ordered model's. Scattering by disorder is left out, so the disordered alloy's may be several times lower, above all where it mixes unlike masses.", "The conductivity is a mean over directions, for the perfect lattice as it is at 0 K, whether or not that survives to this temperature.", "The force constants were fitted to the forces in 78 randomly displaced supercells, with Born charges found by perturbation theory with r²SCAN.", "The strongest bonds set the cubic forces' share, which says little of a loosely held atom.", "The carriers' medians are weighted by the heat that each mode carries, and that of the free path needn't be the product of the other two. These medians follow whichever modes still carry the heat, so more scattering can raise them.", "Branches are counted from the lowest at each wavevector.", "The phonons' mesh has 500 wavevectors, and a listed mode's share of the heat is that of all its equivalent wavevectors together. The modes nearest Γ also stand for the longer waves that the mesh misses, so their shares, and those of the lowest frequencies, depend on the mesh. The four-phonon rates are sampled at random, so the lifetime and share of a mode that is scattered mostly that way can be far off.", "Tunnelling between branches is in the conductivity, and is left out of the shares of the heat and of the medians.", "An element's sites are numbered in the order in which the structure lists them.", "Wavevectors q are in the reciprocal axes of the conventional cell.", "The remaining notes are on the crystal's structure and ground state.", "The gap in r²SCAN is typically 20 to 30% too narrow, by our tests."], "caution": "Some of these results are doubtful; see the notes after them.", "structure": {"cell": {"a": 9.25, "b": 9.504, "c": 10.973}, "sites": [["Sr", "8f", 0.25, 0.25, 0.25], ["Sr", "8h", 0, 0.1674, 0], ["Ca", "8g", 0.3316, 0, 0], ["Al", "8i", 0, 0, 0.2496], ["O", "16m", 0, 0.1404, 0.3543], ["O", "16n", 0.1475, 0, 0.1455], ["F", "8e", 0.25, 0.25, 0]], "relaxed_in": "r²SCAN", "starting_structure": "a calculated one from the Materials Project"}, "values": {"conductivity_W_per_m_K": 2.4, "conductivity_by_axis_W_per_m_K": {"a": 2.3, "b": 2.4, "c": 2.3}, "isotopically_pure_conductivity_W_per_m_K": 2.4, "conductivity_in_100_nm_grains_W_per_m_K": 2.1, "conductivity_by_axis_within_one_100_nm_grain_W_per_m_K": {"a": 2.1, "b": 2.1, "c": 2.0}, "frequency_below_which_heat_is_carried_in_100_nm_grains_cm-1": {"50%": 90, "90%": 394}, "percent_of_heat_by_the_lowest_three_branches_in_100_nm_grains": 51, "lattice_thermal_diffusivity_mm2_per_s": 0.94, "isochoric_heat_capacity_MJ_per_m3_K": 2.5, "heat_carriers": {"median_free_path_nm": 7.3, "median_speed_km_per_s": 3.0, "median_lifetime_ps": 2.3, "percent_of_heat_capacity_that_carries_half_the_heat": 1.1}, "frequency_below_which_heat_is_carried_cm-1": {"50%": 72, "90%": 368}, "percent_of_heat_by_frequency_cm-1": {"0 to 50": 31, "50 to 100": 28, "100 to 150": 7, "150 to 200": 8, "200 to 250": 6, "250 to 300": 4, "300 to 350": 4, "350 to 400": 3, "400 to 450": 3, "450 to 500": 2, "over 500": 3}, "percent_of_heat_by_branch": {"1": 19, "2": 21, "3": 19, "4": 1, "5": 1, "6": 1, "7 to 54": 40}, "modes_that_carry_the_most_heat": [{"branch": 3, "at": "q = (0, 0, 1/5)", "equivalent_wavevectors": 2, "frequency_cm-1": 42, "speed_km_per_s": 6.8, "lifetime_ps": 18, "percent_of_heat": 4.9}, {"branch": 3, "at": "q = (0, 1/5, 0)", "equivalent_wavevectors": 2, "frequency_cm-1": 43, "speed_km_per_s": 6.0, "lifetime_ps": 9.8, "percent_of_heat": 2.7}, {"branch": 2, "at": "q = (0, 0, 1/5)", "equivalent_wavevectors": 2, "frequency_cm-1": 26, "speed_km_per_s": 4.1, "lifetime_ps": 20, "percent_of_heat": 2.0}, {"branch": 3, "at": "q = (0, 1/5, 1/5)", "equivalent_wavevectors": 4, "frequency_cm-1": 62, "speed_km_per_s": 6.1, "lifetime_ps": 4.4, "percent_of_heat": 2.0}, {"branch": 2, "at": "q = (1/5, 1/5, 1/5)", "equivalent_wavevectors": 8, "frequency_cm-1": 46, "speed_km_per_s": 3.6, "lifetime_ps": 6.7, "percent_of_heat": 2.0}, {"branch": 3, "at": "q = (1/5, 0, 0)", "equivalent_wavevectors": 2, "frequency_cm-1": 47, "speed_km_per_s": 6.2, "lifetime_ps": 6.5, "percent_of_heat": 1.9}, {"branch": 3, "at": "q = (1/5, 0, 1/5)", "equivalent_wavevectors": 4, "frequency_cm-1": 60, "speed_km_per_s": 5.9, "lifetime_ps": 4.5, "percent_of_heat": 1.9}, {"branch": 2, "at": "q = (1/5, 0, 1/5)", "equivalent_wavevectors": 4, "frequency_cm-1": 38, "speed_km_per_s": 3.8, "lifetime_ps": 11, "percent_of_heat": 1.9}], "heat_capacity_weighted_anharmonic_linewidth_percent_of_frequency": 4.0, "cubic_forces_at_classical_thermal_displacements_percent_of_harmonic": 15, "four_phonon_percent_of_heat_carrying_phonons_scattering": 18, "tunnelling_percent_of_conductivity": 26}, "ground_state": {"method": "r²SCAN", "program": "dft", "energy_above_hull_meV_per_atom": 15, "magnetic_order": "none"}, "notes_on_the_results": {"notes": ["The conductivity would be 20% higher without four-phonon scattering, and unchanged in the relaxation-time approximation.", "Our own correction for the longest sound waves, which phono3py's mesh samples poorly, gives 10% of the conductivity.", "The grains' walls are taken to scatter every phonon. The conductivity in grains includes 0.61 W/(m K) of tunnelling, which was calculated again with the walls' scattering added to the modes' widths. The values by axis within one grain include tunnelling.", "Tunnelling isn't calculated again for the mean values without four-phonon scattering and with one isotope of each element, but is held at 0.61 W/(m K).", "By the fitted force constants, the lowest optical mode at Γ is 88 cm⁻¹, moving the atoms mostly along b, with 92% of its kinetic energy on Sr (92% on Sr1); and the lowest mode of the waves that double the cell, at the zone-boundary point q = (0, 0, 1), is 62 cm⁻¹, with 60% of its kinetic energy on O (59% on O1) and 36% on Sr (36% on Sr1). A mode can be low because its atoms are heavy, so these shares needn't show which atom is held most loosely.", "At 300 K its phonons are strongly damped. Heat then also shifts their frequencies, which is left out, and can change the value by a third or more.", "A separate calculation of its harmonic spectrum, by frozen waves, found no imaginary mode at its own wavevectors."]}, "run_times": {"this_property": ["Drawing of randomly displaced supercells: 2 s on 4 vCPUs (Intel Xeon).", "r²SCAN single point, 40 runs: from 8 s (72 atoms, 4 k-points) to 23 s (90 atoms, 9 k-points) on 16 vCPUs (AMD EPYC), summing to 8.4 min.", "r²SCAN single point, 42 runs: from 14 s (54 atoms, 4 k-points) to 25 s (90 atoms, 2 k-points) on 4 vCPUs (AMD EPYC), summing to 13 min.", "r²SCAN DFPT permittivity and Born charges with their ground state (18 atoms, 4×4×4 k-mesh, further k-points of its own for the field's response): 15 s on 16 vCPUs (AMD EPYC).", "phono3py and FourPhonon, phonon Boltzmann transport with three-phonon scattering and randomly sampled four-phonon processes, after a fit of force constants to given forces (18 atoms, 500 three-phonon q-points): 3.7 min on 16 vCPUs (AMD EPYC).", "Together these used 4.2 vCPU-hours."]}}